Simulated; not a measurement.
{"formula": "HfRu", "space_group": "Pm-3m", "property": "relaxed structure and ground state", "method": {"name": "vdW-DF3-opt2", "program": "VASP 6.6.1", "in_general": "The crystal is relaxed with density functional theory in VASP, a plane-wave PAW code, using vdW-DF3-opt2, a nonlocal van der Waals functional, with spin. DFT starts from a learned potential's guess (PET-MAD or PET-OMat) where that lies near the starting structure, and from the starting structure too where the guess goes far. A few collinear magnetic orders are tried wherever a moment survives, and the relaxation keeps the starting symmetry unless such an order lowers it. All this is at 0 K, for perfectly ordered crystals, without zero-point energy, spin–orbit coupling or a Hubbard U. VASP gives the energies, forces and stresses, and our own optimiser moves the atoms and the cell, with the stress corrected for the finite cutoff."}, "values": {"volume_Å3_per_atom": 16.7, "density_g_per_cm3": 13.9, "formation_energy_eV_per_atom": -0.791, "band_gap_eV": 0.0, "magnetic_order": "none"}, "structure": {"cell": {"a": 3.221}, "sites": [["Hf", "1a", 0, 0, 0], ["Ru", "1b", 0.5, 0.5, 0.5]], "relaxed_in": "vdW-DF3-opt2", "starting_structure": "a measured one from the Crystallography Open Database", "before_relaxation": {"space_group": "Pm-3m", "cell": {"a": 3.233}, "sites": [["Hf", "1a", 0, 0, 0], ["Ru", "1b", 0.5, 0.5, 0.5]]}}, "measured": ["Measured at an unlisted temperature: a = 3.233 Å (Moscow university chemistry bulletin 27, 96, 1972; COD 1538250). The relaxed volume is 1.1% smaller."], "notes_on_the_results": {"notes": ["Relaxed HfRu: space group Pm-3m, 2 atoms in the primitive cell, 16.70 Å³ per atom, 13.90 g/cm³", "Neighbours: Hf has 8 Ru at 2.79 Å and 6 Hf at 3.22 Å. Ru has 8 Hf at 2.79 Å and 6 Ru at 3.22 Å.", "Formation energy: −0.791 eV per atom, from hcp Hf (space group P6_3/mmc) and hcp Ru (space group P6_3/mmc).", "Magnetism: no moments. No lower state came from starting with parallel spins.", "Band gap (vdW-DF3-opt2): none, so it is a metal. Its electrons could fill whole bands, but these overlap the next by at least 1.66 eV. The density of states at the Fermi level, averaged over about 0.1 eV, is 0.21 per eV per atom."]}, "run_times": {"this_calculation": ["VASP, vdW-DF3-opt2 single point, 3 runs (2 atoms, light settings): from 14 s (1,372 k-points) to 23 s (1,372 k-points, spin-polarised) on 16 vCPUs, summing to 54 s.", "The learned potential PET-OMat, finite-difference Hessian to precondition DFT's relaxation, 2 runs (2 atoms): 9 s each on 4 vCPUs (Intel Xeon).", "VASP, vdW-DF3-opt2 relaxation, 2 runs (2 atoms, 3 steps): 30 s (1,372 k-points) and 43 s (3,456 k-points) on 16 vCPUs.", "VASP, vdW-DF3-opt2 single point with band energies (2 atoms, 1,372 k-points, bands at 140 k-points): 19 s on 16 vCPUs (Intel Xeon).", "Together these used 40 vCPU-minutes."]}}